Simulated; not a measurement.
{"formula": "BaS3", "space_group": "P-42_1m", "property": "band gap", "method": {"name": "HSE06, without phonons or spin–orbit coupling, but for the values that name the coupling", "program": "dft", "known_error": "In our tests on 150 semiconductors to which it gave 1 to 4 eV, HSE06 missed the measured gap by 0.3 eV on average, and was up to about 1 eV too narrow in ionic ones."}, "caution": "The crystal's structure or ground state is in some doubt; see the notes after the results.", "structure": {"cell": {"a": 6.874, "c": 4.16}, "sites": [["Ba", "2a", 0, 0, 0], ["S", "2c", 0, 0.5, 0.207], ["S", "4e", 0.1798, 0.6798, 0.4774]], "relaxed_in": "r²SCAN+rVV10", "starting_structure": "a calculated one from the Materials Project"}, "values": {"band_gap_eV": 2.47, "gap_type": "direct", "valence_top_at": "Γ", "conduction_bottom_at": "Γ", "least_direct_gap_eV": 2.47, "band_gap_with_spin_orbit_eV": 2.45}, "measured": ["The measured optical gap is 2.6 ± 0.1 eV, at room temperature, from a Tauc plot of transmittance, on a polycrystalline film, taken here to be of the form with space group P-42_1m (Jamshaid et al., Materials Advances, 2026).", "A measured optical gap includes the effect of vibrations, which usually narrow it, by as much as 1 eV in the widest gaps. The exciton's binding lowers it too, and only some calculations include that. It can lie above a calculated one where the gap is indirect or forbidden, or where it is read from a Tauc plot, which depends on the kind of transition that is assumed.", "Measured on BaS3 (P-421m): band gap 2.51 eV (nanostructure, diffuse reflectance)."], "ground_state": {"method": "r²SCAN+rVV10", "program": "dft", "energy_above_hull_meV_per_atom": 0, "band_gap_eV": 1.76, "magnetic_order": "none"}, "notes_on_the_results": {"notes": ["The gap with spin–orbit coupling is HSE06's, less the 0.02 eV that the coupling takes from the gap in r²SCAN on this structure.", "The remaining notes are on the crystal's structure and ground state.", "Learned potentials relaxed some other structures of this formula and put them higher, and DFT didn't calculate them, so one may still be lower."]}, "run_times": {"this_property": ["HSE06 single point with band energies (8 atoms, 54 k-points, bands at 1 k-point): 17 s on 16 vCPUs (AMD EPYC).", "r²SCAN single point, 2 runs (8 atoms): 2 s (48 k-points) and 9 s (192 k-points) on 4 vCPUs (Intel Xeon 6975P-C).", "r²SCAN single point with band energies, 3 runs (8 atoms, 48 k-points): from 5 s (bands at 8 k-points) to 11 s (bands at 54 k-points) on 4 vCPUs (Intel Xeon 6975P-C), summing to 21 s.", "r²SCAN+SOC single point with band energies (8 atoms, 48 k-points, with a search for the band edges): 36 s on 16 vCPUs (AMD EPYC).", "Together these used 16 vCPU-minutes.", "Of these, the runs added for a study of the band edges with spin–orbit coupling used 12 vCPU-minutes."]}}